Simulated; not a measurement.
{"film": "amorphous In–Ga–Zn oxide (In:Ga:Zn = 1:2:1)", "defect": "one added H", "method": "Plane-wave PAW DFT in VASP 6.6.1, with the potentials In_d, Ga_d_GW, Zn, O and H, at 450 eV, in a periodic amorphous cell of about 72 metal atoms, made self-consistent at the one k-point (¼, ¼, ¼). Each run begins with a rough one in PBEsol, which in a charged cell gives a BRMIX warning, as it starts from neutral atoms. Every run is a single point at a structure that r²SCAN relaxed in our DFT code, in a cell that a learned potential had quenched. A defect's structure is a minimum from a search about one site. It needn't be the lowest there, nor its charge the stable one. The cell has one defect for about 100 O, and a uniform background cancels any charge. Its O are matched to the perfect film's by the least movement, which also names any vacant site, and a distance from the defect is from the nearest of that site and its H. r²SCAN and LAK are meta-GGAs, and HSE06 is a screened hybrid. A quadrupole coupling, as NMR sees it, is C_Q = eQV_zz/h, where V_zz is the largest principal value in size of the electric field gradient at the nucleus, with the atoms at rest and no spin. η is that tensor's asymmetry, from 0 to 1, and near 1 the sign of C_Q means little. Q is 2.85783 for ²H, −25.58 for ¹⁷O, 772 for ¹¹⁵In, 107 for ⁷¹Ga and 122 for ⁶⁷Zn, in mb (Pyykkö, Mol. Phys. 116, 1328, 2018), the last good to 8%. The cores are frozen, so their polarisation is left out. The atoms described are any H, any hydroxyl's O, the nearest metal to any H on metal and, where electrons are trapped, the nearby metal or pair of metals whose spheres gain most s electrons in r²SCAN. Beside an H, those must also match the metals that hold the electrons in our DFT code. If that leaves no O or no metal, the most changed one is added, which is that within 4 Å whose 1s level the defect moves most, up or down. In, Ga and Zn count as bonded to O within 2.65, 2.35 and 2.5 Å, and to H within 2.45, 2.2 and 2.25, and H to O within 1.3.", "film's_making": "The film is modelled by 8 cubic, periodic and stoichiometric cells of 171 atoms, with no surface and no hydrogen of their own. A learned potential cooled each from a melt, at 10 K/ps from 1,900 to 700 K, at no pressure. r²SCAN relaxed the cells to zero pressure, though a cube keeps a shear stress of about 1 GPa, and aged them: it put a vacancy (neutral, and +2) or a proton at each O, or a hydride beside each metal atom, relaxed, undid that and relaxed again, and kept any form that was over 0.04 eV lower with no O–O or metal–metal bond. A wider search can still find lower ones. A sputtered or ALD film isn't made so, and its structure may differ.", "known_errors": "Against PySCF's r²SCAN with all electrons in 11 small molecules, the gradients at In, Ga and Zn were on average 10 to 12% too small with the usual potentials, and 2 to 4% with semicore ones, which free the next s and p shells. With either they were about 4% too small at O, and 3% too large at H. In four cells of amorphous InGaZnO₄, semicore potentials raised In's by 10%, Ga's by 9% and Zn's by 4%. No value here is corrected for that. In five defects' cells with the usual potentials, a cutoff of 600 eV or four k-points moved an element's in r²SCAN by under 1% on average. No larger cell was tried, and no second code has repeated a film.", "lab_check": "Against seven measured couplings of Zn, Ga and O in crystalline oxides and hydroxides, r²SCAN's median miss was 20%, which misses our bar of 15%, LAK's 20% and HSE06's 18%. r²SCAN's were 20 to 26% too small at three Ga, 43% at the one Zn, and up to 17% too large at three O. With semicore potentials, which we tried afterwards, its median miss was 18%. We found none at In or H, or in a film.", "series": "Quadrupole couplings: added H atoms in amorphous In–Ga–Zn oxide (In:Ga:Zn = 1:2:1)", "cell": {"name": "cell 5, site 151", "atoms_with_no_defect": "In18 Ga36 Zn18 O99", "side_Å": 13.03, "film's_density_g/cm³": 5.66}, "charge": "−1", "hydrogen_is": "a hydroxyl", "atoms_within_4_Å_of_the_defect_or_described_below,_by_their_numbers_in_this_cell,_xyz_in_Å": "H 171: 0.00 0.00 0.00; O 89: -0.79 0.27 -0.49; O 133: 1.24 1.38 1.25; Ga 36: -1.57 1.72 0.42; Ga 51: -1.98 -1.37 -0.75; O 112: -0.53 -2.52 -0.81; O 118: -1.47 1.26 2.24; O 98: 2.53 0.27 -1.54; O 90: 2.73 -1.15 0.80; In 17: 1.02 0.62 -2.88; O 117: -2.52 -1.58 1.00; O 165: -0.49 3.22 0.08; Ga 45: 2.90 0.51 1.43; O 151: -0.50 -0.68 -3.17; Ga 30: 1.34 3.01 0.46; Ga 37: 2.94 -1.59 -1.04; In 6: 0.58 1.16 3.28; O 121: -0.22 -0.85 3.51; O 106: -3.23 1.61 -0.39; Zn 67: 0.17 -2.60 -2.59; In 7: -2.36 -0.74 2.97; O 150: 2.05 -2.10 -2.67; In 3: -3.82 -1.53 -2.73", "about_this_form": ["Its H is bonded as at charge +1, and metals nearby trap the two further electrons. Except in Ga-rich films with no In, such forms nearly always lie over their site's form at +1 in HSE06, even with the Fermi level at the conduction edge.", "The film doesn't go back once this defect is undone, so its changes include a lasting rearrangement."], "nuclei": [{"nucleus": "²H of atom 171", "is": "a hydroxyl's H", "neighbours_(and_how_many_O_each_metal_has)": "nearest O at 0.972 and 2.23 Å; its O has Ga at 1.88 Å (4 O), Ga at 2.04 Å (3 O)", "C_Q_MHz": {"r²SCAN": 0.281, "LAK": 0.282, "HSE06": 0.283}, "η": {"r²SCAN": 0.04, "LAK": 0.04, "HSE06": 0.03}}, {"nucleus": "¹⁷O of atom 89", "is": "a hydroxyl's O", "neighbours_(and_how_many_O_each_metal_has)": "Ga at 1.88 Å (4 O), Ga at 2.04 Å (3 O); H at 0.972 Å", "from_the_defect_Å": 0.97, "in_the_perfect_film": "Ga at 1.80 Å (4 O), Ga at 1.85 Å (4 O), In at 2.35 Å (5 O)", "moved_from_there_Å": 0.22, "in_the_perfect_film_in_r²SCAN": {"C_Q_MHz": 5.78, "η": 0.37}, "C_Q_MHz": {"r²SCAN": -6.14, "LAK": -6.35, "HSE06": -6.15}, "η": {"r²SCAN": 0.84, "LAK": 0.73, "HSE06": 0.87}}, {"nucleus": "¹¹⁵In of atom 3", "is": "a metal with a share of the trapped electrons", "neighbours": "O at 2.08, 2.17, 2.29 and 2.38 Å; nearest metal Ga at 2.71 Å", "from_the_defect_Å": 4.93, "in_the_perfect_film": "O at 2.01, 2.09, 2.14, 2.16 and 2.19 Å; nearest metal Ga at 3.11 Å", "moved_from_there_Å": 0.71, "s_electrons_gained_in_r²SCAN": 0.12, "in_the_perfect_film_in_r²SCAN": {"C_Q_MHz": 244, "η": 0.64}, "C_Q_MHz": {"r²SCAN": -276, "LAK": -286, "HSE06": -296}, "η": {"r²SCAN": 0.62, "LAK": 0.59, "HSE06": 0.6}}, {"nucleus": "⁷¹Ga of atom 51", "is": "a metal with a share of the trapped electrons", "neighbours": "O at 1.84, 1.85 and 2.04 Å; nearest metal In at 2.71 Å", "from_the_defect_Å": 2.52, "in_the_perfect_film": "O at 1.81, 1.83, 1.85 and 1.94 Å; nearest metal Zn at 2.94 Å", "moved_from_there_Å": 0.72, "s_electrons_gained_in_r²SCAN": 0.09, "in_the_perfect_film_in_r²SCAN": {"C_Q_MHz": 24.6, "η": 0.5}, "C_Q_MHz": {"r²SCAN": 27.3, "LAK": 28.3, "HSE06": 28.1}, "η": {"r²SCAN": 0.55, "LAK": 0.6, "HSE06": 0.55}}], "other_atoms_within_4_Å": {"columns": "the atom (and its neighbours), its distance from the defect in Å, C_Q in MHz in the perfect film in r²SCAN, the same here in r²SCAN, LAK and HSE06, and η here in r²SCAN", "rows": ["O 133 (InGa2) 2.23 4.24 3.59 3.34 3.74 0.61", "Ga 36 (4 O) 2.37 -13.0 -8.5 -8.7 -9.1 0.48", "O 112 (InGaZn) 2.70 5.26 4.41 3.95 4.70 0.88", "O 118 (In2Ga2) 2.96 3.94 -3.54 -3.46 -3.57 0.90", "O 98 (In2Ga) 2.97 5.65 5.37 4.99 5.61 0.48", "O 90 (Ga2Zn) 3.07 4.63 4.40 3.95 4.63 0.62", "In 17 (4 O, was 5 O) 3.11 329 347 344 371 0.31", "O 117 (InGaZn) 3.14 6.38 5.51 5.07 5.75 0.34", "O 165 (Ga3) 3.26 5.67 5.91 5.49 6.12 0.46", "Ga 45 (4 O) 3.27 19.0 19.3 19.3 20.1 0.76", "O 151 (InGaZn, was InGa2) 3.28 5.48 4.25 3.96 4.45 0.77", "Ga 30 (4 O) 3.33 17.5 16.9 16.7 17.3 0.85", "Ga 37 (5 O) 3.50 8.0 -8.7 -8.7 -9.0 0.59", "In 6 (6 O) 3.53 -235 -202 -200 -214 0.14", "O 121 (In2Ga) 3.62 4.61 4.53 4.19 4.73 0.68", "O 106 (Ga2Zn) 3.63 6.08 6.04 5.72 6.21 0.29", "Zn 67 (4 O) 3.67 12.8 22.7 23.2 23.4 0.39", "In 7 (6 O, was 5 O) 3.86 94 -165 -164 -175 0.16", "O 150 (Ga2Zn) 3.97 4.68 5.09 4.83 5.22 0.56"]}, "run_times": ["r²SCAN ground state, with core levels and field gradients, in VASP, 2 runs (171 to 172 atoms): 551 to 860 s each on 16 vCPUs (AMD EPYC).", "LAK ground state, with core levels and field gradients, in VASP (172 atoms): 1,140 s on 16 vCPUs (AMD EPYC).", "HSE06 ground state, with core levels and field gradients, in VASP (172 atoms): 2,810 s on 16 vCPUs (Intel Xeon)."]}